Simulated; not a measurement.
{"formula": "WCr22C6", "space_group": "Fm-3m", "property": "relaxed structure and formation energy", "method": {"name": "r²SCAN", "program": "dft", "known_error": "On magnetic metals in our tests, it missed measured formation enthalpies by 0.08 eV per atom and volumes by 2% on average. Its competing phases and elements may have used any of our builds. Put on one zero, their energies agreed within 0.13 meV per atom in nine of ten, but about one magnetic run in fifty ended in another state."}, "notes": ["A learned potential took the relaxation's first steps, and DFT finished it. No distortion of lower symmetry was looked for, except any that an order of spins or orbitals brings, so the crystal may be unstable against one.", "The values with spin–orbit coupling rest on a further run, with no atom moved and the spins started along c. All the others leave it out.", "The hull is built from a list of measured and predicted phases of these elements, in the same method. Most of those were relaxed by a learned potential and then loosely by DFT, which in a few left the potential's cell as it was.", "In our tests the cohesive energies of 22 transition metals missed by 0.4 eV per atom on average, and a compound carries its elements' errors in proportion.", "The states at the Fermi level are averaged over about 0.1 eV.", "A label such as Cr1 counts that element's sites, in the structure's order.", "The formation energy is relative to bcc W, antiferromagnetic bcc Cr and graphite.", "Our list of phases has no other structure of this formula, so none was compared.", "The relaxed crystal is itself among the listed phases, one from the Materials Project.", "r²SCAN puts the magnetic metals Cr, Fe and Co too low in energy beside many of their compounds, so one that has been made can seem unstable, most of all where that element is among its competing phases. In our tests, the formation energies of CoSb, Co₂P, Zr₂Co, HfCo₂, FeGe, FeSi and Cr₃Si lay about 0.1 to 0.2 eV per atom above measured ones, but those of Pt's alloys with Cr or Fe (CrPt₃, FePt, FePt₃ and Fe₃Pt) lay about as far below.", "r²SCAN can give a metal moments that are too large, or that the real one lacks, and can choose the wrong order."], "caution": "Some of these results are doubtful; see the notes after them.", "structure": {"cell": {"a": 10.724}, "sites": [["W", "4a", 0, 0, 0], ["Cr", "8c", 0.25, 0.25, 0.25], ["Cr", "32f", 0.3825, 0.3825, 0.3825], ["Cr", "48h", 0, 0.1717, 0.1717], ["C", "24e", 0.274, 0, 0]], "relaxed_in": "r²SCAN", "before_relaxation": {"source": "a calculated one from the Materials Project", "space_group": "Fm-3m", "cell": {"a": 10.599}, "sites": [["W", "4a", 0, 0, 0], ["Cr", "8c", 0.25, 0.25, 0.25], ["Cr", "32f", 0.3812, 0.3812, 0.3812], ["Cr", "48h", 0, 0.1727, 0.1727], ["C", "24e", 0.2771, 0, 0]]}}, "values": {"formation_energy_eV_per_atom": 0.123, "energy_above_hull_meV_per_atom": 137, "cohesive_energy_eV_per_atom": 4.37, "band_gap_eV": 0.0, "states_at_fermi_level_per_eV_per_atom": 0.59, "unenhanced_sommerfeld_coefficient_mJ_per_K2_per_mol_of_atoms": 1.4, "density_g_per_cm3": 7.54, "volume_Å3_per_atom": 10.63, "magnetic_order": "antiferromagnetic", "kind_of_order_is_decided_in_this_method": true, "net_moment_μB_per_formula_unit": 0.0, "formation_energy_with_spin_orbit_eV_per_atom": 0.123, "band_gap_with_spin_orbit_eV": 0.0, "states_at_fermi_level_with_spin_orbit_per_eV_per_atom": 0.59, "dimensions_of_bonding": 3, "is_polar": false, "nearest_neighbours_Å": {"Cr–C": 2.13, "Cr–Cr": 2.38, "W–Cr": 2.6}, "neighbours": {"W": "12 Cr at 2.60 Å", "Cr1": "16 Cr (4 at 2.46 and 12 at 2.93 Å)", "Cr2": "3 C at 2.13 Å and 10 Cr (1 at 2.46, 3 at 2.52 and 6 at 2.65 Å)", "Cr3": "2 C at 2.14 Å (152° apart), 11 Cr at 2.38 to 2.93 Å and 1 W at 2.60 Å", "C": "8 Cr (4 at 2.13 and 4 at 2.14 Å) [CCr₈ square antiprism]"}, "lowest_mixture_of_other_formulas": [{"formula": "Cr", "share_of_atoms": 0.5}, {"formula": "Cr3C2", "space_group": "Pnma", "share_of_atoms": 0.431, "formation_energy_eV_per_atom": -0.004, "structure_is_from": "the Materials Project"}, {"formula": "WC", "space_group": "P-6m2", "share_of_atoms": 0.069, "formation_energy_eV_per_atom": -0.177, "structure_is_from": "the Materials Project"}], "energy_above_that_mixture_meV_per_atom": 137}, "notes_on_the_results": {"notes": ["Through its 3 C, Cr2 shares edges with 3 Cr, and corners with 15 Cr (Cr–C–Cr 77 to 142°). Through its 2 C, Cr3 shares corners with 14 Cr (Cr–C–Cr 75 to 142°). That count leaves out W.", "In its magnetic order, a distortion strains the crystal by up to 0.6% and shifts atoms by up to 0.05 Å, which is averaged out in the structure that is given."]}, "run_times": {"relaxation_and_ground_state": ["The learned potential PET-OMat, first guess at the structure, which DFT may not use (29 atoms): 11 s on 4 vCPUs (AMD EPYC).", "r²SCAN single point (29 atoms, 3×3×3 k-mesh, spin-polarised): 89 s on 4 vCPUs (Intel Xeon 6975P-C).", "r²SCAN single point, 3 runs (29 atoms, spin-polarised, light settings): from 37 s to 16 min (both of those: 6×6×6 k-mesh) on 16 vCPUs, summing to 18 min.", "r²SCAN relaxation (29 atoms, 5×5×5 k-mesh, spin-polarised, 6 steps): 44 s on 4 vCPUs (AMD EPYC 9R45).", "r²SCAN relaxation, 2 runs (29 atoms, 5×5×5 k-mesh, spin-polarised): 19 s (6 steps) and 6.9 min (8 steps) on 16 vCPUs.", "r²SCAN single point, 6 runs (29 atoms): from 9 s (6×6×6 k-mesh, light settings) to 6.0 min (5×5×5 k-mesh, spin-polarised, light settings) on 4 vCPUs, summing to 8.2 min.", "r²SCAN single point, 88 runs (spin-polarised): from 7 s to 6.4 min (both of those: 29 atoms, 6×6×6 k-mesh, light settings) on 16 vCPUs, summing to 1.7 h.", "r²SCAN single point (29 atoms, 7×7×7 k-mesh, spin-polarised): 12 s on one H100 GPU.", "r²SCAN single point, with its SCF unconverged (29 atoms, 5×5×5 k-mesh, spin-polarised, light settings): 3.4 min on 4 vCPUs (Intel Xeon 6975P-C).", "r²SCAN single point with band energies (29 atoms, 7×7×7 k-mesh, bands at 211 k-points, spin-polarised): 15 s on one H100 GPU.", "r²SCAN single point with band energies (29 atoms, 7×7×7 k-mesh, bands at 210 k-points, spin-polarised): 3.9 min on 16 vCPUs (AMD EPYC 9R45).", "r²SCAN single point with density of states (29 atoms, 4×4×4 k-mesh, 8×8×8 k-mesh for the density of states, spin-polarised): 2.6 min on 16 vCPUs (Intel Xeon 6975P-C).", "r²SCAN+SOC single point with density of states (29 atoms, 4×4×4 k-mesh, 8×8×8 k-mesh for the density of states): 7.0 min on 16 vCPUs (AMD EPYC 9R45).", "Together these used 39 vCPU-hours and 27 s of an H100."]}}